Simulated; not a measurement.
{"formula": "BaMnSbF", "space_group": "P4/nmm", "property": "surface energy and band edges", "of": {"face": "(1 0 1)", "termination": "Ba, with MnF at 0.59 Å beneath it as cut"}, "method": {"name": "r²SCAN+rVV10 on a slab, with HSE06 for the band edges that are marked so", "program": "dft", "known_error": "Magnets with a gap are untested, and on ten faces of other crystals ionisation energies were on average 0.8 eV too low in r²SCAN and 0.4 eV off in HSE06, and up to 1.7 and 1.1 too low."}, "notes": ["The slab was started in the crystal's magnetic order, and no other was tried at the face.", "The moments are sizes, for each element's outermost atoms, however deep those lie. Each is within a sphere whose radius is about 0.4 of its atom's shortest bond, so a change in that bond at the face changes the value by that alone.", "The cut breaks 8.4 Ba–Sb (3.64 Å), 4.2 Ba–F (2.65 Å) and 4.2 Mn–Sb (2.75 Å) bonds per nm², besides 4.2 Mn–Mn (3.15 Å) contacts, for the two new faces together.", "The slab's atoms weren't shaken in DFT, so any distortion that orders the orbitals at the face may have been missed. In our tests with a U on six faces whose ions have a choice of orbitals, shaking lowered two surface energies, by 12 and 23%.", "The slab is bare and stoichiometric. A learned potential (PET-OMat) chose its cut and starting positions, from which r²SCAN+rVV10 relaxed it, with its middle held. A reconstruction may have been missed.", "The remaining notes are on the crystal's structure and ground state.", "Without a U, the gap in r²SCAN+rVV10 of a compound with moments on an open d shell can be several times too narrow.", "With spin–orbit coupling a gap in r²SCAN+rVV10 is usually too narrow, so it needn't be nearer the real one than the gap without.", "r²SCAN+rVV10 can choose the wrong magnetic order, or give one to a crystal that really has none."], "structure": {"origin_choice": 2, "cell": {"a": 4.459, "c": 9.727}, "sites": [["Ba", "2c", 0.25, 0.25, 0.3535], ["Mn", "2a", 0.75, 0.25, 0], ["Sb", "2c", 0.25, 0.25, 0.8338], ["F", "2b", 0.75, 0.25, 0.5]], "relaxed_in": "r²SCAN+rVV10", "starting_structure": "a calculated one from the Materials Project", "slab": {"atoms": 40, "thickness_A": 20.3, "surface_cell": {"a": 4.46, "b": 10.7, "gamma": 90.0}}}, "values": {"surface_energy_J_per_m2": 0.8, "ionisation_energy_eV": 2.68, "electron_affinity_eV": 1.61, "ionisation_energy_hse06_eV": 2.88, "electron_affinity_hse06_eV": 1.33, "gap_at_face_eV": 1.08, "tensile_surface_stress_averaged_over_directions_N_per_m": -0.1, "outer_atoms_move_out_from_slab_middle_A": {"Ba": -0.25}, "moment_within_spheres_of_topmost_atoms_μB": {"Mn": 4.21}, "their_moment_within_spheres_in_the_crystal_μB": {"Mn": 4.17}}, "ground_state": {"method": "r²SCAN+rVV10", "program": "dft", "energy_above_hull_meV_per_atom": 0, "magnetic_order": "antiferromagnetic"}, "notes_on_the_results": {"notes": ["The values leave out spin–orbit coupling, which takes the crystal's gap from 1.08 to 0.98 eV, and can move both band edges.", "Another cut of this face gives 0.81 J/m²."]}, "run_times": {"this_property": ["The learned potential PET-OMat, first guess at the structure, which DFT may not use (8 atoms): 10 s on 4 vCPUs (AMD EPYC).", "The learned potential PET-OMat, screening and relaxations of candidate slabs, 4 runs (at most 96 atoms): from 35 s (1 face) to 3.5 min (12 faces) on 16 vCPUs, summing to 5.3 min.", "r²SCAN+rVV10 single point, 18 runs (spin-polarised): from 18 s (24 atoms, 6 k-points, cell with vacuum) to 6.9 min (24 atoms, 169 k-points, cell with vacuum) on 16 vCPUs (AMD EPYC), summing to 25 min.", "r²SCAN+rVV10 single point, 7 runs (8 atoms, spin-polarised): from 12 s (75 k-points) to 34 s (189 k-points) on 4 vCPUs (AMD EPYC), summing to 2.7 min.", "r²SCAN+rVV10 relaxation in a fixed cell, 8 runs (spin-polarised, cell with vacuum): from 44 s (24 atoms, 8 k-points, 6 steps) to 96 s (48 atoms, 8 k-points, 4 steps) on 16 vCPUs (AMD EPYC), summing to 9.4 min.", "r²SCAN+rVV10 single point with band energies, 4 runs (bands at 21 k-points, spin-polarised, cell with vacuum): from 2.1 min (40 atoms, 10 k-points) to 4.1 min (48 atoms, 21 k-points) on 16 vCPUs (AMD EPYC), summing to 11 min.", "r²SCAN+rVV10 single point with band energies (8 atoms, 75 k-points, bands at 1 k-point, spin-polarised): 11 s on 4 vCPUs (AMD EPYC).", "HSE06 single point with band energies (8 atoms, 75 k-points, bands at 1 k-point, spin-polarised): 32 s on 16 vCPUs (AMD EPYC).", "PBEsol+U single point (8 atoms, 16 k-points, spin-polarised): 7 s on 4 vCPUs (AMD EPYC).", "HSE06 single point, 5 runs (spin-polarised): from 28 s (8 atoms, 75 k-points) to 5.0 min (32 atoms, 8 k-points, cell with vacuum) on 16 vCPUs (AMD EPYC), summing to 13 min.", "Together these used 17 vCPU-hours.", "These runs were for 6 cuts of its faces together."]}}